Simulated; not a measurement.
{"formula": "Mg4Sb2O9", "space_group": "P-3c1", "property": "doping limits", "method": {"name": "r²SCAN supercells of the charged native defects, at one k-point, corrected for their size, and set against HSE06's band edges", "program": "VASP 6.6.1, with our DFT code for the band edges and the permittivity, and pydefect 0.10.1 for the correction", "known_error": "Where two crystals' limits differed by 0.75 eV or more, the one with the lower value had reached the higher measured carrier density in 26 of 26 p-type pairs, mostly against three oxides, and 36 of 47 n-type ones, and in wide gaps the limits can be too hopeful by 0.7 eV or more."}, "notes": ["The limits are from vacancies of Mg, Sb and O; interstitial Mg, Sb and O; the antisites O on Mg, O on Sb, Mg on O, Sb on O, Sb on Mg and Mg on Sb. Net charges are in brackets, with any spin. With its electrons paired, each is taken at its usual charges, or, if it has none, at growing charges of both signs, up to one that is too great for it, and beyond 4 only as far as its ions' full charges lead. Unpaired electrons are tried where one of those states has a level for them. A listed state needn't be the defect's stable one anywhere in the gap, and at a high charge may include carriers that the host traps beside it. The supercell has 120 atoms, and its images lie 10.3 Å apart. There, at one mean-value k-point, away from Γ, VASP relaxed 118 defect structures with PBEsol, and then, with r²SCAN, each defect's best at each charge that it held. A relaxation stops, often at its first step in the second functional, once it is predicted to gain under 4 meV more in the first or 8 meV in the second, and that gain is counted. One that runs out of steps may have up to 50 meV left. The size correction (after Kumagai and Oba) uses a static permittivity of 8.3 to 11.1 by axis.", "A limit is the Fermi level at which the first of these native defects costs nothing, and says nothing of whether a dopant dissolves or is shallow.", "The remaining notes are on the crystal's structure and ground state.", "The gap in r²SCAN is typically 20 to 30% too narrow, by our tests."], "caution": "Some of these results are doubtful; see the notes after them.", "values": {"host_band_gap_eV": 4.82, "p_type_limit_above_valence_band_eV": 1.74, "n_type_limit_below_conduction_band_eV": 0.09, "growth_for_these_limits": "the best for each doping"}, "structure": {"cell": {"a": 5.169, "c": 13.962}, "sites": [["Mg", "4d", "1/3", "2/3", 0.0175], ["Mg", "4d", "1/3", "2/3", 0.3131], ["Sb", "4c", 0, 0, 0.1441], ["O", "6f", 0.2864, 0, 0.25], ["O", "12g", 0.0288, 0.3525, 0.9144]], "relaxed_in": "r²SCAN", "starting_structure": "a calculated one from the Alexandria database"}, "ground_state": {"method": "r²SCAN", "program": "our DFT code", "energy_above_hull_meV_per_atom": 0, "magnetic_order": "none"}, "notes_on_the_results": {"notes": ["Aligned by the mean electrostatic potential, HSE06's valence-band top lies 0.87 eV below r²SCAN's, and its conduction-band bottom 0.27 eV above r²SCAN's, whose gap is 3.68 eV with the supercell's settings. These values leave out spin–orbit coupling, which hardly changes the ground state's gap. The chemical potentials are bounded by the crystal's competing phases, calculated in our DFT code with r²SCAN at 0 K, and by O₂ at 1000 K and 1 bar, with free energies from CODATA and the NIST-JANAF tables. Any lower form of its own formula is ignored.", "p-type limit: 1.74 eV, counted from the valence-band top into the gap. With the Fermi level there, Sb on Mg (3+) costs nothing. This is in the growth that favours p-type doping most, with chemical potentials, counted from the elements at 0 K, of −4.85 eV for Mg, −3.17 eV for Sb and −1.10 eV for O, in equilibrium with O₂ gas at 1000 K and 1 bar and solid MgO from the Materials Project.", "In that growth, with the Fermi level at the valence-band top, the formation energies, in the order in which the donors would pin it, are −5.22 eV for Sb on Mg (3+), −2.76 eV for interstitial Mg (2+), −2.24 eV for Sb on Mg (2+, spin 1/2), −1.74 eV for the O vacancy (2+), −2.21 eV for Mg on O (4+), −2.74 eV for interstitial Sb (5+), −1.06 eV for Mg on O (3+, spin 1/2), −0.49 eV for interstitial Sb (4+, spin 1/2), −0.48 eV for Sb on O (5+), 0.23 eV for Sb on O (6+, spin 1/2), 0.40 eV for Sb on O (4+, spin 1/2), 0.25 eV for Mg on O (2+), 1.25 eV for Sb on O (7+), 1.28 eV for interstitial Sb (3+), 0.61 eV for Sb on Mg (+), 1.91 eV for Sb on O (3+), 1.01 eV for the O vacancy (+, spin 1/2), 1.80 eV for interstitial Mg (+, spin 1/2), 4.42 eV for O on Mg (2+, spin 1), 4.47 eV for interstitial Sb (2+, spin 1/2), 6.37 eV for Sb on O (2+, spin 1/2), 5.19 eV for O on Mg (+, spin 1/2), 7.57 eV for O on Sb (+, spin 1) and 9.54 eV for Sb on O (+). Where a defect costs more at a greater charge, by these energies it never takes that charge with the Fermi level in the gap. Sb on Mg (3+) has 6 O at 1.98 to 2.02 Å, where Mg had 6 O at 2.06 to 2.15 Å.", "n-type limit: 0.09 eV, counted from the conduction-band bottom into the gap. With the Fermi level there, the Mg vacancy (2−) costs nothing. This is in the growth that favours n-type doping most, with chemical potentials, counted from the elements at 0 K, of −3.74 eV for Mg, −0.41 eV for Sb and −2.21 eV for O, in equilibrium with solid MgO from the Materials Project and solid MgSb₂O₄ from the Materials Project.", "In that growth, with the Fermi level at the conduction-band bottom, the formation energies, in the order in which the acceptors would pin it, are −0.18 eV for the Mg vacancy (2−), 0.09 eV for Mg on Sb (3−), 1.84 eV for Mg on Sb (2−, spin 1/2), 2.22 eV for interstitial O (2−), 5.55 eV for the Sb vacancy (5−), 5.28 eV for the Sb vacancy (4−, spin 1/2), 7.38 eV for O on Sb (5−), 7.41 eV for O on Sb (4−, spin 1/2), 4.76 eV for O on Mg (2−), 7.77 eV for O on Sb (3−), 2.75 eV for the Mg vacancy (−, spin 1/2), 9.82 eV for Sb on O (3−), 3.66 eV for interstitial O (−, spin 1/2), 7.43 eV for Mg on O (2−), 8.39 eV for O on Sb (2−, spin 1/2), 9.50 eV for Sb on O (2−, spin 1/2), 6.77 eV for O on Mg (−, spin 1/2), 7.20 eV for Mg on O (−, spin 1/2), 9.03 eV for Sb on O (−) and 10.36 eV for O on Sb (−, spin 1). Where a defect costs more at a greater charge, by these energies it never takes that charge with the Fermi level in the gap. Around the Mg vacancy (2−), its 6 nearest O (at first 2.05 to 2.14 Å away) move about 0.15 Å outwards.", "HSE06 often falls short in a gap this wide. DD-RSH-CAM, a hybrid whose exact exchange follows the crystal's screening in r²SCAN, puts the band edges 6.7 eV apart, by our DFT code and without spin–orbit coupling. In oxides that is often 0.5 eV or more too wide. With its edges in place of HSE06's, the same defects would give a p-type limit of 3.09 eV and an n-type limit of 0.57 eV. In our tests on four oxides and nitrides, published n-type limits lay within about 0.2 eV of DD-RSH-CAM's, and three p-type ones between the two hybrids'.", "O on Mg (4+), O on Mg (3+), O on Sb (3+) and O on Sb (2+) are left out, since each doesn't hold that charge here, and takes electrons from the valence band or from distant atoms. O on Mg (4−), O on Mg (3−), O on Sb (7−), O on Sb (6−), Mg on O (4−) and Mg on O (3−) are left out, since each doesn't hold that charge here, and gives electrons to the conduction band or to distant atoms. Whether a defect holds a charge was tested only in PBEsol or r²SCAN, so a state that is left out might be held with the Fermi level between r²SCAN's band edge and HSE06's. The n-type limit lies beyond r²SCAN's own band edge, so such a state could pin the Fermi level sooner. One of the runs for O on Mg (4−) gave no usable energy, so a cheaper form may have been missed. A hole or an electron in a wide orbital that is made of a band's own states is taken to move with that band's edge from r²SCAN to HSE06. The formation energies above include that change, which is 0.27 eV for interstitial Mg (+, spin 1/2)."]}, "run_times": {"this_property": ["Our DFT code, HSE06 single point (30 atoms, 36 k-points): 46 s on 16 vCPUs (AMD EPYC).", "Our DFT code, r²SCAN single point with band energies (30 atoms, 72 k-points, bands at 4 k-points): 16 s on 4 vCPUs (AMD EPYC).", "Our DFT code, r²SCAN DFPT Γ-point phonons, permittivity and Born charges with their ground state (30 atoms, 36 k-points, further k-points of its own for the field's response): 64 s on 16 vCPUs (AMD EPYC).", "pydefect, finite-size charge corrections, 163 runs: 2 to 4 s each on 4 vCPUs, summing to 6.5 min.", "Our DFT code, r²SCAN DFPT permittivity and Born charges with their ground state (30 atoms, 36 k-points, further k-points of its own for the field's response): 43 s on 16 vCPUs (AMD EPYC).", "Our DFT code, RPA@r²SCAN dielectric matrix at one q-point with its ground state (30 atoms, 4 k-points, 1,348 empty bands, 150 eV screening cutoff): 46 s on 16 vCPUs (Intel Xeon).", "Our DFT code, DD-RSH-CAM single point (30 atoms, 36 k-points): 73 s on 16 vCPUs (Intel Xeon).", "Its runs, timed or not, include those on the perfect crystal, and any on an element, but not those behind its hull of competing phases."]}}